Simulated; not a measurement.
{"formula": "Pd4AgZn15", "space_group": "P4/mmm", "property": "plasma frequency and Fermi velocity", "method": {"name": "r²SCAN", "program": "The DFT code and BoltzTraP2 26.3.1", "known_error": "In our tests on 28 metals, its plasma frequencies missed the measured ones by 13% in the median and were mostly too high, most of all in the magnets Fe and FeSn, at 1.7 and 2.6 times the measured."}, "notes": ["BoltzTraP2 interpolated the bands from 9738 irreducible k-points. The sums over the Fermi surface are at 300 K, without spin–orbit coupling. The plasma frequency is Drude's, unscreened. All electrons are taken to have one mean free path λ, which isn't calculated. Correlations that make electrons heavier are left out."], "structure": {"cell": {"a": 3.846, "c": 18.982}, "sites": [["Pd", "2g", 0, 0, 0.2028], ["Pd", "2g", 0, 0, 0.4002], ["Ag", "1a", 0, 0, 0], ["Zn", "1c", 0.5, 0.5, 0], ["Zn", "2e", 0, 0.5, 0.5], ["Zn", "2h", 0.5, 0.5, 0.203], ["Zn", "2h", 0.5, 0.5, 0.4015], ["Zn", "4i", 0, 0.5, 0.1041], ["Zn", "4i", 0, 0.5, 0.302]], "relaxed_in": "r²SCAN", "starting_structure": "a calculated one from the Alexandria database"}, "values": {"plasma_frequency_eV": 7.69, "rms_fermi_velocity_1e5_m_per_s": 11.1, "resistivity_times_mean_free_path_1e-16_ohm_m2": 9.55, "lowest_plasma_frequency_eV": 7.1, "highest_plasma_frequency_eV": 7.97, "resistivity_times_mean_free_path_along_best_axis_1e-16_ohm_m2": 9.04, "resistivity_times_mean_free_path_along_worst_axis_1e-16_ohm_m2": 10.8}, "ground_state": {"method": "r²SCAN", "program": "dft", "energy_above_hull_meV_per_atom": 29, "magnetic_order": "none"}, "notes_on_the_results": {"notes": ["The plasma frequency is 7.97 eV in the ab plane and 7.10 along c, with a root mean square of 7.69. On their own k-mesh, these sums have 0.26 states per eV and atom at the Fermi level.", "The resistivity times λ is 9.04 × 10⁻¹⁶ Ω m² in the ab plane and 10.8 along c, with a harmonic mean of 9.55."]}, "run_times": {"this_property": ["r²SCAN single point with band energies, 26 runs (20 atoms, 196 k-points): from 18 s (bands at 44 k-points) to 3.2 min (bands at 974 k-points) on 16 vCPUs, summing to 30 min.", "BoltzTraP2, band interpolation and Boltzmann transport, 5 runs (20 atoms, 10 bands): from 13 s (44 irreducible k-points) to 30 s (1,296 irreducible k-points) on 4 vCPUs (Intel Xeon), summing to 1.7 min.", "BoltzTraP2, band interpolation and Boltzmann transport, 2 runs (20 atoms, 10 bands): 84 s (3,575 irreducible k-points) and 7.5 min (9,738 irreducible k-points) on 32 vCPUs.", "Together these used 13 vCPU-hours."]}}